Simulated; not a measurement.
{"formula": "SrCaZnSbAs", "space_group": "Cmc2_1", "property": "band gap", "method": {"name": "HSE06, without phonons or spin–orbit coupling, but for the values that name the coupling", "program": "dft", "known_error": "In our tests on 27 semiconductors to which it gave under 1 eV, HSE06 missed the measured gap by 0.2 eV on average."}, "notes": ["HSE06's band edges were sought on its k-mesh, at points where the ground state's bands lie at or near their edges, and where its own levels pointed to a narrower gap. So a place that symmetry doesn't fix is usually taken from those bands, and is only rough.", "The change that spin–orbit coupling makes to the gap is from HSE06 made self-consistent with it.", "In our tests on 16 gaps under 4 eV, HSE06 with the coupling was 0.2 eV narrower than measured on average, and it can be 1 eV narrower in an ionic crystal.", "Coordinates of k are in the reciprocal axes of the conventional cell."], "caution": "The crystal's structure or ground state is in some doubt; see the notes after the results.", "structure": {"cell": {"a": 4.333, "b": 17.938, "c": 7.208}, "sites": [["Sr", "4a", 0, 0.01, 0], ["Ca", "4a", 0, 0.1939, 0.2448], ["Zn", "4a", 0, 0.3647, 0.0733], ["Sb", "4a", 0, 0.1705, 0.7556], ["As", "4a", 0, 0.4222, 0.7699]], "relaxed_in": "r²SCAN+rVV10", "starting_structure": "a calculated one from the Open Quantum Materials Database"}, "values": {"band_gap_eV": 0.7, "gap_type": "indirect", "valence_top_at": "Γ", "conduction_bottom_at": "near k = (0.46, 0.03, 0)", "least_direct_gap_eV": 1.39, "least_direct_gap_at": "near k = (0, 0.17, 0)", "band_gap_with_spin_orbit_eV": 0.63, "least_direct_gap_with_spin_orbit_eV": 1.32}, "ground_state": {"method": "r²SCAN+rVV10", "program": "dft", "energy_above_hull_meV_per_atom": 55, "band_gap_eV": 0.4, "band_gap_with_spin_orbit_eV": 0.35, "magnetic_order": "none"}, "notes_on_the_results": {"notes": ["The remaining notes are on the crystal's structure and ground state.", "The crystal's relaxation moved far from the starting structure."]}, "run_times": {"this_property": ["HSE06 single point with band energies, 2 runs (10 atoms, bands at 2 k-points): 35 s (36 k-points) and 82 s (80 k-points) on 16 vCPUs (Intel Xeon).", "HSE06+SOC single point with band energies (10 atoms, 36 k-points, bands at 2 k-points): 3.6 min on 32 vCPUs (Intel Xeon).", "Together these used 2.5 vCPU-hours."]}}